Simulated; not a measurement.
{"series": "dissociative adsorption, as the face changes (reaction: H₂O(g) → OH* + H*; crystal: 4H-SiC; cover of the other sites: H; site: an atom of a step's edge and the lower terrace's nearest)", "what_changes": "the face", "about": "These values are gathered from the members' own records, and the series may have further members that aren't given here. A pair of members is compared in the methods that have both. The methods disagree on it if two put it in opposite orders, each by more than any stated margin, and it's otherwise too close to tell if one is within that margin. Signs are counted likewise. A percentage is null where the mean size is within the margin. Agreement between methods doesn't show that they're right.", "quantities": [{"quantity": "the largest rise on the whole way from the reactants to the products, any desorption included, in eV", "methods_and_checks": ["Plane-wave PAW DFT on slabs in the DFT code, with no zero-point terms. A learned potential proposed the structures, r²SCAN+rVV10 converged them, and any other method is a single point on those. This sort of step missed our check against measurements. Against 3 measured activation energies of hydrides' and HCl's sticking on Si(001) and Ge(001), with zero-point terms added and the lowest of our mechanisms for each, r²SCAN+rVV10 was off by 0.33 eV on average (98% of their mean size), and too low in each. On the same structures the error was 0.26 eV (77%) in HSE06-D3(BJ), 0.21 eV (62%) in rev-vdW-DF2, 0.19 eV (57%) in RPBE. An apparent activation energy of sticking is only a rough measure of the saddle's energy from the gas. RPBE has no dispersion term, so can put a state that dispersion binds, as it does a large adsorbed molecule, far too high. The methods' agreement is therefore also counted without it."], "members": [{"member": "(000-1) with bilayer steps, at an atom of a step's edge and the lower terrace's nearest (bare Si and bare C)", "note": "No saddle was found.", "r²SCAN+rVV10": 0.0}, {"member": "(0001) with bilayer steps, at an atom of a step's edge and the lower terrace's nearest (bare C and bare Si)", "note": "No saddle was found.", "r²SCAN+rVV10": 0.0}]}, {"quantity": "the reaction energy, in eV", "methods_and_checks": ["Plane-wave PAW DFT on slabs in the DFT code, with no zero-point terms. A learned potential proposed the structures, r²SCAN+rVV10 converged them, and any other method is a single point on those. This sort of step missed our check against measurements. Against 3 measured activation energies of hydrides' and HCl's sticking on Si(001) and Ge(001), with zero-point terms added and the lowest of our mechanisms for each, r²SCAN+rVV10 was off by 0.33 eV on average (98% of their mean size), and too low in each. On the same structures the error was 0.26 eV (77%) in HSE06-D3(BJ), 0.21 eV (62%) in rev-vdW-DF2, 0.19 eV (57%) in RPBE. An apparent activation energy of sticking is only a rough measure of the saddle's energy from the gas. RPBE has no dispersion term, so can put a state that dispersion binds, as it does a large adsorbed molecule, far too high. The methods' agreement is therefore also counted without it."], "members": [{"member": "(000-1) with bilayer steps, at an atom of a step's edge and the lower terrace's nearest (bare Si and bare C)", "r²SCAN+rVV10": -4.51, "HSE06-D3(BJ)": -4.6, "rev-vdW-DF2": -4.34, "RPBE": -3.81}, {"member": "(0001) with bilayer steps, at an atom of a step's edge and the lower terrace's nearest (bare C and bare Si)", "r²SCAN+rVV10": -4.67, "HSE06-D3(BJ)": -4.77, "rev-vdW-DF2": -4.52, "RPBE": -3.93}], "agreement": {"margin": 0.03, "all methods but RPBE": {"on_each_member's_sign": {"agree": 2, "disagree": 0}, "on_each_pair's_order": {"agree": 1, "disagree": 0}}, "all methods": {"on_each_member's_sign": {"agree": 2, "disagree": 0}, "on_each_pair's_order": {"agree": 1, "disagree": 0}}, "HSE06-D3(BJ) against r²SCAN+rVV10": {"on_each_member's_sign": {"agree": 2, "disagree": 0}, "on_each_pair's_order": {"agree": 1, "disagree": 0}, "mean_difference": -0.095, "mean_absolute_difference_as_percent_of_the_mean_size": 2.1, "mean_absolute_difference_in_changes_between_members_as_percent_of_their_mean_size": 6.2}, "rev-vdW-DF2 against r²SCAN+rVV10": {"on_each_member's_sign": {"agree": 2, "disagree": 0}, "on_each_pair's_order": {"agree": 1, "disagree": 0}, "mean_difference": 0.16, "mean_absolute_difference_as_percent_of_the_mean_size": 3.5, "mean_absolute_difference_in_changes_between_members_as_percent_of_their_mean_size": 12.5}, "RPBE against r²SCAN+rVV10": {"on_each_member's_sign": {"agree": 2, "disagree": 0}, "on_each_pair's_order": {"agree": 1, "disagree": 0}, "mean_difference": 0.72, "mean_absolute_difference_as_percent_of_the_mean_size": 15.7, "mean_absolute_difference_in_changes_between_members_as_percent_of_their_mean_size": 25.0}}}]}